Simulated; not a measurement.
{"formula": "C26H16N8O2", "space_group": "P-1", "property": "relaxed structure and formation energy", "method": {"name": "r²SCAN+rVV10", "program": "dft", "known_error": "On molecular and organic crystals with hydrogen in our tests, none with a Hubbard U, it put 14 formation energies 0.1 eV per atom below their measured enthalpies, and made volumes 5% too small, on average. Its competing phases and elements may have used any of our builds. Put on one zero, their energies agreed within 0.13 meV per atom in nine of ten, but about one magnetic run in fifty ended in another state."}, "notes": ["The hull is built from a list of measured and predicted phases of these elements, in the same method. Most of those were relaxed by a learned potential and then loosely by DFT, which in a few left the potential's cell as it was.", "The formation energy leaves out zero-point energy, which matters with so much hydrogen, and in our tests those of compounds rich in N–H bonds lay 0.06 to 0.19 eV per atom below their measured enthalpies.", "The cohesive energy is relative to free atoms, and not to free molecules.", "An organic compound can lie far above the hull and still keep, since its bonds change only over high barriers.", "The groups are judged by their atoms' distances, and leave out bonds to metals.", "A label such as C1 counts that element's sites, in the structure's order.", "The formation energy is relative to graphite, H₂ molecules, O₂ molecules and N₂ molecules.", "Our list of phases has no other structure of this formula, so none was compared."], "caution": "Some of these results are doubtful; see the notes after them.", "values": {"formation_energy_eV_per_atom": 0.052, "energy_above_hull_meV_per_atom": 307, "cohesive_energy_eV_per_atom": 5.37, "band_gap_eV": 0.3, "gap_is_direct": false, "least_direct_gap_eV": 0.35, "density_g_per_cm3": 1.51, "volume_Å3_per_atom": 10.0, "magnetic_order": "none", "covalent_groups_of_non_metals_per_formula_unit": {"C7H6N2O": 2, "C12H4N4": 1}, "dimensions_of_bonding": 0, "is_polar": false, "nearest_neighbours_Å": {"H–N": 1.01, "H–O": 1.02, "C–H": 1.08, "C–N": 1.16, "C–O": 1.32, "C–C": 1.35}, "neighbours": {"C1": "1 O at 1.32 Å, 1 N at 1.33 Å and 1 C at 1.42 Å", "C2, C4, C6, C7, C10 and C13": "1 H at 1.08 Å and 2 C at 1.35 to 1.43 Å (C–C–C 117 to 122°)", "C3, C9 and C12": "3 C at 1.39 to 1.43 Å", "C5": "1 N at 1.36 Å and 2 C at 1.40 and 1.41 Å", "C8 and C11": "1 N at 1.16 Å and 1 C at 1.41 Å (N–C–C 178 to 179°)", "H1, H3, H5, H6, H7 and H8": "1 C at 1.08 Å", "H2": "1 O at 1.02 Å, facing 1 N at 1.64 Å (O–H···N 177°)", "H4": "1 N at 1.01 Å, facing 1 N at 2.05 Å (N–H···N 154°)", "O": "1 H at 1.02 Å and 1 C at 1.32 Å", "N1": "1 C at 1.33 Å and 1 N at 1.37 Å (C–N–N 107°)", "N2": "1 H at 1.01 Å, 1 C at 1.36 Å and 1 N at 1.37 Å (C–N–N 111°)", "N3 and N4": "1 C at 1.16 Å"}, "lowest_mixture_of_other_formulas": [{"formula": "C", "share_of_atoms": 0.442}, {"formula": "NH4CH2O2N", "space_group": "Ibam", "share_of_atoms": 0.211, "formation_energy_eV_per_atom": -0.731, "structure_is_from": "the Materials Project"}, {"formula": "C3H6N6", "space_group": "P2_1/c", "share_of_atoms": 0.192, "formation_energy_eV_per_atom": -0.23}, {"formula": "NH3", "space_group": "P2_13", "share_of_atoms": 0.154, "formation_energy_eV_per_atom": -0.365, "structure_is_from": "the Materials Project"}], "energy_above_that_mixture_meV_per_atom": 307}, "structure": {"cell": {"a": 7.542, "b": 8.562, "c": 9.505, "alpha": 74.49, "beta": 80.13, "gamma": 61.67}, "sites": [["C", "2i", 0.0292, 0.2635, 0.1115], ["C", "2i", 0.0601, 0.939, 0.2186], ["C", "2i", 0.0804, 0.0947, 0.2127], ["C", "2i", 0.1307, 0.7975, 0.3382], ["C", "2i", 0.1717, 0.1058, 0.3254], ["C", "2i", 0.2238, 0.8092, 0.4492], ["C", "2i", 0.2474, 0.9608, 0.4451], ["C", "2i", 0.3054, 0.3461, 0.6555], ["C", "2i", 0.395, 0.3198, 0.7843], ["C", "2i", 0.4113, 0.0167, 0.8749], ["C", "2i", 0.4368, 0.4615, 0.7928], ["C", "2i", 0.4472, 0.1606, 0.8916], ["C", "2i", 0.4613, 0.8621, 0.9794], ["H", "2i", -0.0054, 0.9281, 0.131], ["H", "2i", 0.0713, 0.5642, 0.0696], ["H", "2i", 0.1174, 0.6746, 0.3476], ["H", "2i", 0.2027, 0.3306, 0.352], ["H", "2i", 0.2794, 0.6952, 0.5411], ["H", "2i", 0.3195, 0.9669, 0.5314], ["H", "2i", 0.3433, 0.0326, 0.7771], ["H", "2i", 0.4344, 0.7538, 0.965], ["O", "2i", 0.0573, 0.6883, 0.0132], ["N", "2i", 0.0808, 0.3685, 0.1588], ["N", "2i", 0.1703, 0.2706, 0.2883], ["N", "2i", 0.2353, 0.3675, 0.5485], ["N", "2i", 0.4711, 0.5793, 0.7943]], "relaxed_in": "r²SCAN+rVV10", "before_relaxation": {"source": "a measured one from the Crystallography Open Database", "space_group": "P-1", "cell": {"a": 7.729, "b": 8.64, "c": 9.744, "alpha": 74.1, "beta": 81.46, "gamma": 63.86}, "sites": [["C", "2i", 0.037, 0.2596, 0.1124], ["C", "2i", 0.0693, 0.937, 0.2212], ["C", "2i", 0.087, 0.0941, 0.2131], ["C", "2i", 0.137, 0.8018, 0.3397], ["C", "2i", 0.1717, 0.1102, 0.3229], ["C", "2i", 0.2229, 0.8188, 0.4486], ["C", "2i", 0.2432, 0.9701, 0.4431], ["C", "2i", 0.3097, 0.3377, 0.6589], ["C", "2i", 0.3983, 0.3128, 0.787], ["C", "2i", 0.4126, 0.0132, 0.8783], ["C", "2i", 0.437, 0.4576, 0.7953], ["C", "2i", 0.4482, 0.1585, 0.892], ["C", "2i", 0.4612, 0.8632, 0.9806], ["H", "2i", 0.01, 0.925, 0.1434], ["H", "2i", 0.062, 0.571, 0.066], ["H", "2i", 0.131, 0.687, 0.3506], ["H", "2i", 0.201, 0.332, 0.334], ["H", "2i", 0.273, 0.72, 0.5319], ["H", "2i", 0.305, 0.982, 0.5201], ["H", "2i", 0.3502, 0.0246, 0.7962], ["H", "2i", 0.4357, 0.7713, 0.969], ["O", "2i", 0.0462, 0.6965, 0.0119], ["N", "2i", 0.084, 0.368, 0.1555], ["N", "2i", 0.1684, 0.2746, 0.2855], ["N", "2i", 0.2419, 0.3578, 0.5553], ["N", "2i", 0.4674, 0.5747, 0.7968]]}}, "measured": ["Measured at 295 K: a = 7.729 Å, b = 8.640 Å, c = 9.744 Å, α = 74.10°, β = 81.46° and γ = 63.86° (Bertolasi et al., Crystal Growth & Design, 2012; COD 4506627). The relaxed volume is 7.4% smaller. In the measured cell, the relaxed fractional coordinates put every atom but H within 0.10 Å of its measured place, and every H within 0.20 Å. A measured place of H is often rough, above all where it was found with X-rays, which hardly see H and put it too near the atom that it is bonded to."], "notes_on_the_results": {"notes": ["DFT reaches this structure both by itself and after a learned potential has taken the relaxation's first steps. No distortion of lower symmetry was looked for, except any that an order of spins or orbitals brings, so the crystal may be unstable against one.", "With a gap as narrow as this crystal's, r²SCAN+rVV10 can put the wrong valley lowest, as it does in Ge.", "Its volume ends 7% smaller than in the measured structure from which it began. The calculation leaves out thermal and zero-point expansion.", "The strongest bonds, judged by their lengths, form separate C₁₂H₄N₄ and C₇H₆ON₂ groups, and the shortest contact between those is H–N at 1.64 Å. That joins two of one kind of part, and not parts of different kinds. Between atoms other than H it is O–N at 2.65 Å.", "No moments survive from a start with parallel spins.", "The band gap is indirect, from the zone-boundary point k = (0.5, 0, 0.5) to the zone-boundary point k = (0, 0.5, 0.5). The least direct gap lies at the zone-boundary point k = (0, 0.5, 0.5). Here k is in the reciprocal axes of the conventional cell.", "In r²SCAN+rVV10, a gap as narrow as this crystal's is often half the real one, or less."]}, "run_times": {"relaxation_and_ground_state": ["The learned potential PET-MAD, first guess at the structure, which DFT may not use (52 atoms): 31 s on 4 vCPUs (Intel Xeon).", "r²SCAN+rVV10 single point, 4 runs (52 atoms): from 11 s (36 k-points, light settings) to 33 s (18 k-points, spin-polarised) on 16 vCPUs (Intel Xeon), summing to 89 s.", "r²SCAN+rVV10 relaxation, 5 runs (52 atoms): from 26 s (80 k-points, 2 steps) to 2.6 min (75 k-points, 16 steps) on 16 vCPUs (Intel Xeon), summing to 4.7 min.", "r²SCAN+rVV10 single point with band energies, 3 runs (52 atoms, 48 k-points): from 31 s (bands at 46 k-points) to 37 s (bands at 180 k-points) on 16 vCPUs (Intel Xeon), summing to 99 s.", "Together these used 2.1 vCPU-hours."]}}